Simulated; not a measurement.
{"formula": "SrLaPd4Sn2", "space_group": "P-6m2", "property": "plasma frequency and Fermi velocity", "method": {"name": "r²SCAN", "program": "The DFT code and BoltzTraP2 26.3.1", "known_error": "In our tests on 28 metals, its plasma frequencies missed the measured ones by 13% in the median and were mostly too high, most of all in the magnets Fe and FeSn, at 1.7 and 2.6 times the measured."}, "notes": ["BoltzTraP2 interpolated the bands from 220 irreducible k-points. The sums over the Fermi surface are at 300 K, without spin–orbit coupling. The plasma frequency is Drude's, unscreened. All electrons are taken to have one mean free path λ, which isn't calculated. Correlations that make electrons heavier are left out."], "structure": {"cell": {"a": 4.614, "c": 10.021}, "sites": [["Sr", "1a", 0, 0, 0], ["La", "1d", "1/3", "2/3", 0.5], ["Pd", "2g", 0, 0, 0.3176], ["Pd", "2h", "1/3", "2/3", 0.2015], ["Sn", "2i", "2/3", "1/3", 0.2544]], "relaxed_in": "r²SCAN", "starting_structure": "a calculated one from the Open Quantum Materials Database"}, "values": {"plasma_frequency_eV": 5.19, "rms_fermi_velocity_1e5_m_per_s": 6.7, "resistivity_times_mean_free_path_1e-16_ohm_m2": 13.2, "lowest_plasma_frequency_eV": 2.91, "highest_plasma_frequency_eV": 6.02, "resistivity_times_mean_free_path_along_best_axis_1e-16_ohm_m2": 10.3, "resistivity_times_mean_free_path_along_worst_axis_1e-16_ohm_m2": 29.7}, "ground_state": {"method": "r²SCAN", "program": "dft", "energy_above_hull_meV_per_atom": 26, "magnetic_order": "none"}, "notes_on_the_results": {"notes": ["The plasma frequency is 6.02 eV in the ab plane and 2.91 along c, with a root mean square of 5.19. On their own k-mesh, these sums have 0.53 states per eV and atom at the Fermi level.", "The resistivity times λ is 10.3 × 10⁻¹⁶ Ω m² in the ab plane and 29.7 along c, with a harmonic mean of 13.2."]}, "run_times": {"this_property": ["r²SCAN single point with band energies, 2 runs (8 atoms, 324 k-points): 18 s (bands at 42 k-points) and 26 s (bands at 96 k-points) on 4 vCPUs (AMD EPYC).", "r²SCAN single point with band energies, 3 runs (8 atoms, 324 k-points): from 20 s (bands at 220 k-points) to 29 s (bands at 320 k-points) on 16 vCPUs (AMD EPYC), summing to 75 s.", "BoltzTraP2, band interpolation and Boltzmann transport, 3 runs (8 atoms, 6 bands): from 10 s (42 irreducible k-points) to 13 s (220 irreducible k-points) on 4 vCPUs (AMD EPYC), summing to 34 s.", "Together these used 25 vCPU-minutes."]}}